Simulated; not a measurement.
{"formula": "Sr2Ru2Rh3B4", "space_group": "Fmmm", "property": "plasma frequency and Fermi velocity", "method": {"name": "r²SCAN", "program": "The DFT code and BoltzTraP2 26.3.1", "known_error": "In our tests on 28 metals, its plasma frequencies missed the measured ones by 13% in the median and were mostly too high, most of all in the magnets Fe and FeSn, at 1.7 and 2.6 times the measured."}, "notes": ["BoltzTraP2 interpolated the bands from 636 irreducible k-points. The sums over the Fermi surface are at 300 K, without spin–orbit coupling. The plasma frequency is Drude's, unscreened. All electrons are taken to have one mean free path λ, which isn't calculated. Correlations that make electrons heavier are left out."], "values": {"plasma_frequency_eV": 3.18, "rms_fermi_velocity_1e5_m_per_s": 3.6, "resistivity_times_mean_free_path_1e-16_ohm_m2": 19.1, "lowest_plasma_frequency_eV": 2.68, "highest_plasma_frequency_eV": 3.62, "resistivity_times_mean_free_path_along_best_axis_1e-16_ohm_m2": 16.4, "resistivity_times_mean_free_path_along_worst_axis_1e-16_ohm_m2": 23.8}, "structure": {"cell": {"a": 5.6, "b": 9.998, "c": 11.316}, "sites": [["Sr", "8i", 0, 0, 0.3571], ["Ru", "8f", 0.25, 0.25, 0.25], ["Rh", "4a", 0, 0, 0], ["Rh", "8e", 0.25, 0.25, 0], ["B", "16m", 0, 0.1712, 0.1308]], "relaxed_in": "r²SCAN", "starting_structure": "a calculated one, made by putting other elements into a structure from the Materials Project or the Crystallography Open Database and relaxing it with the learned potential PET-OMat"}, "ground_state": {"method": "r²SCAN", "program": "dft", "energy_above_hull_meV_per_atom": 16, "magnetic_order": "none"}, "notes_on_the_results": {"notes": ["The plasma frequency is 3.62 eV along c, 3.16 along a and 2.68 along b, with a root mean square of 3.18. On their own k-mesh, these sums have 0.43 states per eV and atom at the Fermi level.", "The resistivity times λ is 16.4 × 10⁻¹⁶ Ω m² along c, 18.4 along a and 23.8 along b, with a harmonic mean of 19.1."]}, "run_times": {"this_property": ["r²SCAN single point with band energies, 5 runs (11 atoms, 7×7×7 k-mesh): from 8 s (bands at 99 k-points) to 16 s (bands at 320 k-points) on 16 vCPUs (AMD EPYC), summing to 61 s.", "BoltzTraP2, band interpolation and Boltzmann transport, 3 runs (11 atoms, 5 bands): from 4 s (99 irreducible k-points) to 6 s (636 irreducible k-points) on 4 vCPUs (Intel Xeon), summing to 14 s.", "Together these used 17 vCPU-minutes."]}}